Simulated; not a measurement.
{"material": "amorphous Zr₀.₉Hf₀.₁O₂ on GaN", "family": "amorphous insulators on GaN and silicon carbide", "design": {"channel": "GaN", "host": "Zr", "guest": "Hf", "share": 0.1, "nitrogen": 0}, "what": "one cell of amorphous Zr₀.₉Hf₀.₁O₂", "formula": "Hf3Zr30O66", "method": "Quenched from the melt with the learned potential PET-MAD, which also gave the vibrations, and relaxed with its cell in r²SCAN (our DFT code). The gap with vibrations is from one snapshot, so its difference from the gap at rest is noisy. A gap is at Γ. It passes over one filled level for every 20 anions, and up to as many empty ones that are spread over fewer than ten atoms. The optical permittivity is from r²SCAN in VASP.", "check_against_measurements": {"summary": "Barriers for holes were compared with 18 photoemission values from three groups, mostly of simple oxides on GaN. A change of insulator within one group's values was 0.63 eV off, against 1.03 eV for predicting no change, but among the metal oxides alone it was hardly better than predicting no change. Barriers for electrons failed the same check (1.6 eV off, no better than no change), and oxynitrides, the interface's own dipole and the other properties are unchecked.", "properties": {"barrier for holes": {"bar": "missed, with an error in a change of 0.63 eV, where 0.5 was allowed and predicting no change gives 1.03", "least_change_taken_as_resolved": "0.65 eV"}}, "failed": {"barrier for electrons": "an error in a change of 1.63 eV, against a bar of 0.50 and 1.60 for predicting no change"}}, "caveats": ["The hybrid's gaps of these glasses can miss those of real films by about 2 eV either way. Silica's is 9.9 eV against a measured 8.9 (Afanas'ev and Stesmans, 2000), and MgO's barriers on GaN are 2.3 eV for holes and 0.1 for electrons, against a measured 1.2 and 2.8 (Supardan and colleagues, 2019)."], "caution": "Some of these results are doubtful; see the notes after them.", "quench_ps": 13.8, "partly_crystallised": false, "density_g_cm3": 5.752, "optical_permittivity_zz": 4.521, "gap_ev": {"r2scan": 4.238, "hse06": 5.326, "dielectric_dependent_pbe0": 5.816, "dielectric_dependent_pbe0_with_vibrations": 5.634}, "cations": {"Hf": {"anions_around": 7.0, "median_bond_angstrom": 2.123}, "Zr": {"anions_around": 6.633, "median_bond_angstrom": 2.13}}, "largest_force_left_ev_angstrom": 0.032, "structure_from_learned_potential": {"lattice_angstrom": [[10.749, 0.0, 0.0], [0.0, 10.749, 0.0], [0.0, 0.0, 10.749]], "sites_fractional": [["Hf", 0.9738, 0.8741, 0.0662], ["Zr", 0.5171, 0.4067, 0.2929], ["Hf", 0.7885, 0.1064, 0.9598], ["Zr", 0.3307, 0.6249, 0.4053], ["Zr", 0.6598, 0.5235, 0.6785], ["O", 0.6768, 0.757, 0.8982], ["O", 0.5548, 0.7559, 0.1177], ["Zr", 0.0614, 0.6065, 0.9792], ["O", 0.4166, 0.7693, 0.9248], ["O", 0.7005, 0.2398, 0.8513], ["O", 0.491, 0.9689, 0.2923], ["O", 0.783, 0.1454, 0.5684], ["O", 0.1098, 0.6323, 0.7737], ["Zr", 0.153, 0.2955, 0.8893], ["O", 0.2083, 0.1399, 0.796], ["O", 0.6733, 0.4784, 0.873], ["O", 0.2772, 0.0694, 0.2339], ["O", 0.4868, 0.2351, 0.0153], ["Zr", 0.3563, 0.6655, 0.0763], ["O", 0.1667, 0.5535, 0.3324], ["O", 0.0257, 0.4454, 0.1456], ["O", 0.1135, 0.9911, 0.976], ["Zr", 0.6591, 0.8731, 0.2351], ["O", 0.829, 0.6462, 0.6986], ["Zr", 0.0115, 0.4975, 0.6738], ["O", 0.8007, 0.2765, 0.0702], ["Zr", 0.6295, 0.1548, 0.6894], ["Zr", 0.0965, 0.1135, 0.2024], ["O", 0.0843, 0.916, 0.2287], ["O", 0.3118, 0.3825, 0.8478], ["O", 0.9128, 0.0703, 0.1183], ["O", 0.0103, 0.6429, 0.5451], ["O", 0.1977, 0.7522, 0.9907], ["O", 0.5249, 0.0287, 0.5874], ["O", 0.142, 0.2688, 0.3173], ["Zr", 0.3361, 0.4165, 0.6433], ["Zr", 0.8968, 0.9991, 0.4973], ["O", 0.6799, 0.0013, 0.8226], ["O", 0.7442, 0.5165, 0.5016], ["O", 0.2285, 0.5224, 0.0443], ["Zr", 0.1186, 0.2384, 0.5015], ["O", 0.9342, 0.8342, 0.4168], ["O", 0.3008, 0.251, 0.5511], ["O", 0.9681, 0.1207, 0.3614], ["Zr", 0.8176, 0.8154, 0.785], ["Zr", 0.1404, 0.7559, 0.6361], ["Zr", 0.8364, 0.377, 0.9077], ["O", 0.4869, 0.5279, 0.006], ["Zr", 0.8223, 0.693, 0.4983], ["O", 0.9472, 0.7486, 0.9156], ["O", 0.4845, 0.487, 0.7282], ["Zr", 0.4539, 0.1308, 0.1682], ["O", 0.4206, 0.7886, 0.4538], ["O", 0.295, 0.7567, 0.2385], ["O", 0.4069, 0.9858, 0.042], ["O", 0.4611, 0.2257, 0.7359], ["O", 0.5989, 0.2262, 0.2669], ["Zr", 0.8588, 0.4769, 0.2145], ["Zr", 0.8075, 0.331, 0.5201], ["O", 0.0296, 0.1053, 0.6035], ["O", 0.6566, 0.0349, 0.0875], ["O", 0.3756, 0.3039, 0.2273], ["O", 0.6394, 0.3325, 0.6087], ["O", 0.6599, 0.5067, 0.1998], ["O", 0.1616, 0.2488, 0.0703], ["Zr", 0.783, 0.159, 0.2439], ["Zr", 0.6537, 0.6112, 0.0288], ["Zr", 0.0597, 0.7245, 0.3187], ["O", 0.8945, 0.9646, 0.8943], ["O", 0.2688, 0.0175, 0.4998], ["O", 0.8379, 0.5377, 0.0276], ["O", 0.0204, 0.7002, 0.1385], ["O", 0.9904, 0.3781, 0.5112], ["O", 0.0183, 0.4408, 0.8794], ["O", 0.207, 0.9097, 0.738], ["O", 0.6725, 0.7668, 0.3898], ["O", 0.8459, 0.4053, 0.708], ["O", 0.2632, 0.5846, 0.5847], ["Zr", 0.5753, 0.8491, 0.5346], ["Zr", 0.3446, 0.0771, 0.6605], ["Hf", 0.3118, 0.9184, 0.3453], ["Zr", 0.4973, 0.3648, 0.8925], ["O", 0.8049, 0.8289, 0.1335], ["O", 0.4419, 0.4669, 0.4579], ["O", 0.3904, 0.5391, 0.2357], ["O", 0.7646, 0.8763, 0.5939], ["O", 0.1448, 0.364, 0.6807], ["O", 0.8163, 0.3262, 0.3282], ["Zr", 0.5509, 0.9058, 0.9378], ["Zr", 0.2088, 0.4129, 0.203], ["O", 0.7496, 0.0092, 0.3487], ["Zr", 0.2779, 0.9098, 0.9209], ["O", 0.5989, 0.6986, 0.6319], ["Zr", 0.0447, 0.0323, 0.7865], ["O", 0.4289, 0.9711, 0.8036], ["O", 0.9571, 0.1985, 0.8676], ["O", 0.1901, 0.7839, 0.45], ["O", 0.9828, 0.8795, 0.6742], ["O", 0.8954, 0.6133, 0.3312]]}, "structure_after_r2scan": {"lattice_angstrom": [[11.066, 0.134, 0.083], [0.134, 10.616, 0.005], [0.083, 0.005, 10.639]], "sites_fractional": [["Hf", 0.9655, 0.8749, 0.0649], ["Zr", 0.5147, 0.4052, 0.2936], ["Hf", 0.7711, 0.0951, 0.9672], ["Zr", 0.3319, 0.6321, 0.4001], ["Zr", 0.6646, 0.5236, 0.6852], ["O", 0.6781, 0.7485, 0.8962], ["O", 0.5556, 0.7587, 0.1126], ["Zr", 0.0716, 0.6166, 0.9666], ["O", 0.4123, 0.766, 0.9257], ["O", 0.7293, 0.2258, 0.8394], ["O", 0.4875, 0.9719, 0.2913], ["O", 0.7855, 0.1445, 0.5643], ["O", 0.1097, 0.6334, 0.7689], ["Zr", 0.1542, 0.2958, 0.888], ["O", 0.2138, 0.1372, 0.7913], ["O", 0.6725, 0.4655, 0.8773], ["O", 0.2699, 0.0628, 0.2296], ["O", 0.4997, 0.2369, 0.0165], ["Zr", 0.353, 0.6609, 0.0786], ["O", 0.1726, 0.5559, 0.3305], ["O", 0.0149, 0.416, 0.1709], ["O", 0.1082, 0.9896, 0.9761], ["Zr", 0.6564, 0.8726, 0.2325], ["O", 0.8347, 0.6488, 0.6964], ["Zr", 0.0082, 0.5011, 0.672], ["O", 0.7911, 0.2671, 0.0686], ["Zr", 0.6381, 0.1528, 0.6881], ["Zr", 0.0911, 0.1068, 0.2003], ["O", 0.0732, 0.9133, 0.2231], ["O", 0.3128, 0.3853, 0.8452], ["O", 0.9023, 0.0653, 0.1144], ["O", 0.0129, 0.645, 0.5395], ["O", 0.2011, 0.7508, 0.9875], ["O", 0.5318, 0.0339, 0.5827], ["O", 0.1453, 0.2535, 0.3301], ["Zr", 0.3396, 0.4334, 0.6433], ["Zr", 0.8982, 0.0006, 0.4957], ["O", 0.6714, 0.9908, 0.8237], ["O", 0.7505, 0.518, 0.5067], ["O", 0.2216, 0.5187, 0.0551], ["Zr", 0.135, 0.2396, 0.5173], ["O", 0.9314, 0.8352, 0.4117], ["O", 0.3145, 0.2614, 0.5608], ["O", 0.9526, 0.1177, 0.349], ["Zr", 0.8134, 0.8202, 0.7839], ["Zr", 0.1374, 0.7604, 0.6303], ["Zr", 0.8447, 0.3689, 0.9097], ["O", 0.4846, 0.5286, 0.0066], ["Zr", 0.8233, 0.6956, 0.498], ["O", 0.9457, 0.7518, 0.9121], ["O", 0.489, 0.4907, 0.7267], ["Zr", 0.4497, 0.1319, 0.1666], ["O", 0.4209, 0.7921, 0.4609], ["O", 0.301, 0.7654, 0.2371], ["O", 0.4031, 0.9935, 0.0325], ["O", 0.4751, 0.2208, 0.7461], ["O", 0.5931, 0.2244, 0.2654], ["Zr", 0.8531, 0.4774, 0.2186], ["Zr", 0.8168, 0.3316, 0.5251], ["O", 0.0298, 0.1093, 0.5988], ["O", 0.6424, 0.0252, 0.0862], ["O", 0.3712, 0.3066, 0.2286], ["O", 0.6495, 0.3346, 0.6156], ["O", 0.6562, 0.5038, 0.2027], ["O", 0.1634, 0.2448, 0.0706], ["Zr", 0.7796, 0.1595, 0.2487], ["Zr", 0.6513, 0.6032, 0.0294], ["Zr", 0.0579, 0.7243, 0.3171], ["O", 0.8908, 0.9731, 0.8861], ["O", 0.2693, 0.0334, 0.5052], ["O", 0.8325, 0.5305, 0.0314], ["O", 0.0197, 0.6962, 0.1344], ["O", 0.9935, 0.3756, 0.5144], ["O", 0.0204, 0.4458, 0.8836], ["O", 0.1956, 0.9011, 0.7435], ["O", 0.6717, 0.7641, 0.3901], ["O", 0.8506, 0.408, 0.7131], ["O", 0.2666, 0.6007, 0.5847], ["Zr", 0.5758, 0.8483, 0.5352], ["Zr", 0.3602, 0.087, 0.6614], ["Hf", 0.316, 0.925, 0.3513], ["Zr", 0.4905, 0.3696, 0.8929], ["O", 0.8008, 0.8283, 0.1294], ["O", 0.4383, 0.4701, 0.4606], ["O", 0.4036, 0.5498, 0.2374], ["O", 0.7641, 0.8782, 0.5916], ["O", 0.1501, 0.3741, 0.6777], ["O", 0.8043, 0.3281, 0.334], ["Zr", 0.5437, 0.8959, 0.937], ["Zr", 0.1948, 0.4016, 0.209], ["O", 0.7414, 0.0061, 0.3466], ["Zr", 0.2761, 0.9114, 0.9183], ["O", 0.6064, 0.7016, 0.6383], ["Zr", 0.0457, 0.0343, 0.7852], ["O", 0.4236, 0.9583, 0.7929], ["O", 0.9818, 0.2088, 0.8628], ["O", 0.1881, 0.7938, 0.443], ["O", 0.9787, 0.8855, 0.6678], ["O", 0.8975, 0.6151, 0.3305]]}, "notes_on_the_results": {"known_limit": "Against 12 measured cases on GaN and SiC, ten of this method's conduction edges were within about 0.8 eV, as often high as low. MgO's was about 3 eV too low, and that of an oxide of Al and Ti 1.5 eV too high. So a change in the barrier for electrons between insulators was no better than predicting none. "}, "run_times": ["r²SCAN and HSE06 on the channel's crystal in our DFT code (4 atoms): 11 s on 16 vCPUs (Intel Xeon).", "melt, quench and vibrations of the glass with PET-MAD, 6 runs (99 atoms): 2,124 to 2,845 s each on 4 vCPUs (AMD EPYC).", "r²SCAN relaxation of the glass in our DFT code, 6 runs (99 atoms): 138 to 307 s each on 16 vCPUs (AMD EPYC).", "levels of the glass in our DFT code, once with HSE06 and twice with dielectric-dependent PBE0, 6 runs (99 atoms): 221 to 571 s each on 16 vCPUs (AMD EPYC, Intel Xeon).", "melt and quench of the insulator on the channel with PET-MAD, 10 runs (282 atoms): 1,167 to 2,170 s each on 16 vCPUs (AMD EPYC, Intel Xeon).", "r²SCAN relaxation of the stack in our DFT code, 10 runs (372 atoms): 311 to 715 s each on 16 vCPUs (AMD EPYC, Intel Xeon)."]}